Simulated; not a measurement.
{"material": "amorphous Mo₅₁Y₂₀Zr₁₇Al₁₂", "nominal_atomic_percent": {"Al": 12.0, "Mo": 51.0, "Y": 20.0, "Zr": 17.0}, "how_its_cells_were_made": "The learned potential PET-MAD-S 1.6 cooled 6 melts of about 100 atoms (starting temperature 2400 to 2700 K) at 26 to 30 K/ps, with its pressure corrected to DFT's, to 45% of their starting temperature, and then to 300 K in a few ps. VASP, in r²SCAN at one k-point, without spin, then relaxed each glass's atoms and volume at 0 K. So fast a quench leaves more disorder than a real glass has, and the composition may really crystallise or unmix.", "cell": "Number 4 of 6. One cell's values scatter about the glass's.", "atoms_in_the_cell": {"Al": 12, "Mo": 51, "Y": 20, "Zr": 17}, "structure": {"method": "A learned potential's quench, relaxed in r²SCAN by VASP.", "cubic_cell_side_angstrom": 12.627, "positions_angstrom": {"Al": [[12.03, 6.39, 5.86], [7.71, 1.17, 11.58], [8.23, 8.07, 8.14], [11.73, 1.88, 9.74], [11.57, 12.05, 1.37], [0.54, 11.55, 5.93], [5.42, 0.83, 5.82], [3.2, 2.84, 9.61], [10.15, 2.39, 4.53], [8.8, 3.6, 7.09], [5.64, 7.65, 1.56], [11.75, 1.93, 2.39]], "Mo": [[4.94, 10.81, 5.06], [5.71, 7.34, 11.32], [9.15, 2.75, 9.72], [4.5, 0.76, 8.47], [1.45, 10.38, 10.66], [1.78, 5.17, 1.73], [8.64, 8.7, 5.22], [6.09, 3.19, 10.75], [3.17, 11.94, 6.67], [6.11, 9.07, 9.37], [8.9, 8.09, 2.34], [5.92, 11.12, 7.48], [3.08, 5.5, 8.03], [9.66, 3.76, 2.12], [9.38, 9.86, 9.96], [1.18, 0.09, 2.69], [8.9, 11.38, 0.14], [2.75, 0.16, 11.06], [9.74, 10.59, 2.95], [5.04, 6.02, 5.9], [1.44, 11.18, 0.5], [4.48, 5.27, 10.31], [8.62, 3.69, 12.41], [5.56, 6.91, 8.3], [10.77, 4.1, 10.97], [5.06, 0.94, 11.13], [10.67, 10.58, 5.6], [4.49, 2.12, 3.26], [11.92, 4.2, 0.81], [11.48, 10.54, 8.19], [0.33, 8.86, 6.02], [1.13, 6.9, 7.92], [2.41, 9.76, 4.93], [3.17, 0.16, 4.24], [3.56, 6.5, 0.06], [6.39, 8.9, 6.15], [8.6, 10.7, 7.71], [6.31, 5.27, 12.61], [1.34, 9.97, 8.07], [7.85, 5.73, 2.0], [10.86, 8.39, 4.17], [4.54, 8.13, 4.12], [7.43, 6.08, 6.58], [5.92, 0.06, 3.19], [2.77, 7.69, 2.27], [10.64, 8.37, 7.16], [9.53, 12.4, 9.96], [6.92, 7.01, 4.09], [11.12, 12.46, 4.04], [1.94, 2.64, 2.62], [6.58, 12.03, 0.69]], "Y": [[0.21, 3.8, 7.46], [1.15, 5.17, 10.81], [10.6, 0.74, 7.13], [7.42, 1.07, 8.28], [11.04, 9.42, 0.35], [0.83, 1.82, 12.4], [7.1, 3.25, 4.5], [12.09, 6.79, 2.3], [10.45, 5.72, 8.4], [4.4, 9.91, 12.26], [3.64, 3.41, 0.01], [9.56, 5.55, 4.62], [12.01, 8.12, 9.97], [5.69, 3.72, 7.78], [4.67, 5.11, 2.83], [9.88, 6.46, 12.45], [2.22, 6.25, 5.04], [3.17, 2.85, 5.96], [10.38, 1.54, 12.41], [7.73, 5.53, 9.91]], "Zr": [[6.89, 11.37, 10.38], [11.91, 11.76, 10.88], [3.57, 10.46, 2.49], [2.99, 7.85, 9.95], [1.4, 0.44, 8.52], [12.55, 4.19, 3.81], [6.52, 2.63, 1.16], [1.45, 8.33, 0.12], [7.68, 8.96, 12.45], [3.74, 0.46, 1.07], [0.45, 1.55, 5.06], [3.69, 8.62, 7.03], [3.83, 10.98, 9.3], [6.84, 10.02, 2.94], [7.97, 11.82, 5.25], [0.24, 10.08, 3.16], [8.73, 0.7, 2.39]]}}, "density": {"method": "The volume that VASP's r²SCAN gave after the learned potential's quench.", "known_error": "Against 31 measured amorphous metals it was 3% high on average, and its root-mean-square error in a change was 9%.", "g_per_cm3": 7.05}, "resistivity": {"method": "Calculated by the Kubo–Greenwood formula, in r²SCAN without spin, by our plane-wave PAW DFT code, at 500 eV on a shifted 3×3×3 mesh. The formula's delta function is broadened to a half-width of 0.1 eV at 1/e of its height. The conductivity is averaged over the axes. The structure is VASP's relaxed one, with no thermal motion, so the temperature enters only by the Fermi function. Spin–orbit coupling, localisation beyond the cell, and a real sample's impurities, voids and surfaces are left out.", "known_error": "It narrowly missed our bar on 93 measured amorphous metals with under 40% of Mn, Fe and Co. It was about 10% low on average, and the root-mean-square error of the logarithm was 26% (32% among films), against 53% for one constant. By a split made afterwards, the 71 that are based on transition metals give 21% against 28%, with 83% of clearly different pairs in the right order, where our bar is 85%. All ten that measure over 300 µΩ cm came out at 0.4 to 0.7 of that. Only one of the 93 held nitrogen, and none was a boride or phosphide of an early transition metal.", "cautions": ["Some of these results are doubtful; see the notes after them."], "at_300_k_microohm_cm": 169.0, "at_other_broadenings_microohm_cm": {"0.05 eV": 173.0, "0.2 eV": 157.0, "0.4 eV": 147.0}, "notes_on_the_results": {"cautions": ["In this cell, the program found no broadening at which the conductivity is level at 300 K.", "Among the checked alloys that were calculated at 100 to 200 µΩ cm, one constant did as well as this method (22%), so a small difference from another such alloy may not be real."]}}, "density_of_states": {"method": "Our sums over the same levels, in r²SCAN without spin, by our plane-wave PAW DFT code, each broadened by exp(−x²/s²) with s = 0.15 eV, and counting both spins.", "known_error": "It wasn't checked against measurements. A measured Sommerfeld coefficient is larger than the bare one, by the electrons' coupling to vibrations and spins.", "at_the_fermi_level_per_ev_and_atom": 0.84}, "run_times": ["r²SCAN ground state and Kubo–Greenwood sums in our DFT code (100 atoms): 302 s on 16 vCPUs (AMD EPYC)."]}